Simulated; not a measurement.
{"title": "On HfF₄(-111), one Hf atom takes 2 acac in exchange for the surface's halide", "sort": "ligand exchange", "process": "A model of a step in thermal atomic layer etching. Materials and reagents are varied systematically, so this pair needn't be a known or workable etch.", "surface": "HfF₄(-111). The reacting atom is one of the top Hf atoms, chosen for its low coordination. It starts with 6 F as neighbours, of which 2 F are terminal.", "notation": "Each energy is that of its equation's right side less the left, so it's negative where energy is released. What isn't in square brackets is a gas. acac is acetylacetonate.", "series": [{"series": "On fluorides and fluorinated surfaces, a metal atom takes 2 acac in exchange for the surface's halide", "what_changes": "the surface", "here": "HfF₄(-111)"}, {"series": "On surfaces of HfF₄, a metal atom takes 2 acac in exchange for the surface's halide", "what_changes": "the face or the site", "here": "HfF₄(-111)"}, {"series": "On HfF₄(-111), one Hf atom takes 2 of an anionic ligand in exchange for the surface's halide", "what_changes": "the ligand", "here": "acac"}, {"series": "On HfF₄(-111), one Hf atom takes one acac after another", "what_changes": "their number", "here": 2}], "method": {"slab": "The slab was cut from the crystal, at r²SCAN+rVV10's lattice, as a stoichiometric and nonpolar one whose ending the learned potential PET-MAD chose. Both its sides were relaxed in r²SCAN+rVV10 before its lowest atoms were held. For this record DFT relaxed all but the 69 held atoms of the slab's 195 (Hf₃₉F₁₅₆), in a periodic cell of 12.51 by 15.25 Å at 111° (1.78 nm²) that is 35 Å high.", "dft": "Plane-wave PAW DFT in our DFT code, with a cutoff of 570 eV (around which the plane waves fade out), the Γ point alone, Gaussian smearing of 0.02 eV and a dipole correction. Each gas is one molecule in a box, at the same cutoff. Structures were converged on r²SCAN+rVV10's own forces, to 0.03 eV/Å unless a doubt says otherwise, by our optimiser, in which a learned potential only chooses the next point. Each energy is then a single point with a search for lower electronic states, magnetic ones included. The values in HSE06-D3(BJ), rev-vdW-DF2, RPBE and ωB97M-V are such single points on r²SCAN+rVV10's structures, and not those methods' own minima or saddles. RPBE has no dispersion term, so can put a state that dispersion binds, as it does a large adsorbed molecule, far too high.", "search": "Each changed surface was searched with the potential PET-MAD-S 1.6, learned from r²SCAN without spin, with D3(BJ) added, in 144 to 480 relaxations from random starts, short hot dynamics, ligands placed anew and hops of anions. Only forms in which every ligand is whole and bonded to the reacting atom, and no other metal atom has moved by over 1.6 Å, were counted. Those counts include a deeper search, from new starts and with more moves of anions, for the surface with 2 acac on its Hf atom and 2 F fewer and the surface without its Hf atom and 4 F. The vacancy was also searched without the limit on moves, which gained 0.1 eV at most. Molecules' shapes and spins were searched with the learned potential OrbMol-v2. DFT relaxed the lowest one or few of each, and its own lowest is given. A lower form may exist.", "crystal": "The bulk crystal is HfF₄ in the space group C2/c, relaxed in r²SCAN+rVV10, with a 3×3×4 mesh of k-points."}, "known_errors": ["This sort missed our check against the temperatures at which chlorosilanes and TiCl₄ begin to etch fluoride powders, which tests only an order. Over 17 cases, the energy of an atom's whole removal from one flat face in r²SCAN+rVV10 put 28 of 38 like pairs (74%) in the measured order, where the mark was 75% and chance gives 50%. Those cases rest on seven slabs, and no other ligand or sort of surface was tested.", "A search with twice the effort and another seed led DFT to a form of one of the changed surfaces over 0.1 eV lower in 11 of 46 repeated cases (by up to 1.33 eV). Those repeats were made without any deeper search. On halides, slabs with 1.5 to 2.1 times the atoms changed 12 cases' energies by 0.076 eV on average (2.1% of their mean size), and by at most 0.22. VASP, on the same structures and where it found the same total moments, changed 26 cases' energies by 0.035 eV on average (1.3% of their mean size), and by at most 0.18. A finer k-mesh changed 24 cases' energies by 0.007 eV on average (0.2% of their mean size), and by at most 0.08.", "With two or more ligands on the atom, one search alone can miss a far lower form. ", "Molecules and crystals passed our check of the changes between like cases, against measured or tabulated enthalpies, which include the vibrations that these energies lack. r²SCAN+rVV10's mean errors, with their shares of the enthalpies' mean size, were 0.17 eV (5%) for 19 sublimations of halides, 0.10 eV (9%) for 13 gaseous dimers and adducts, 0.31 eV (33%) for 9 gas reactions that each exchange two to four F for Cl (half of it from InF₃ alone) and 0.33 eV (35%) for 4 reactions that form gaseous acetylacetonates. In the first two groups its values mostly lie above the enthalpies. On r²SCAN+rVV10's structures the four shares were 4, 8, 50 and 52% in HSE06-D3(BJ); 11, 10, 39 and 46% in rev-vdW-DF2; 43, 42, 41 and 53% in RPBE; 4, 5, 35 and 24% in ωB97M-V.", "Energies are electronic ones, extrapolated to no smearing, with no zero-point, thermal or entropy terms and no spin–orbit coupling. They hold for this slab and coverage, and the slab's size wasn't varied for this case.", "These are differences between minima. No barrier was calculated, nor any decomposition of the ligands, and each gas is the one written molecule, though some would condense or form larger ones."], "values": [{"quantity": "energy to take up the last ligand from its acid", "definition": "[the surface with 1 acac on its Hf atom and 1 F fewer] + Hacac → [the surface with 2 acac on its Hf atom and 2 F fewer] + HF", "eV": {"r²SCAN+rVV10": -0.46, "HSE06-D3(BJ)": -0.5, "rev-vdW-DF2": -0.31, "RPBE": 0.52, "ωB97M-V": -0.57}, "agreement": "The 4 methods with dispersion agree on the sign, and span 0.26 eV, or 57% of r²SCAN+rVV10's value. RPBE, without dispersion, has the opposite sign to r²SCAN+rVV10."}, {"quantity": "energy for the atom to leave with its ligands", "definition": "[the surface with 2 acac on its Hf atom and 2 F fewer] → [the surface without its Hf atom and 4 F] + HfF₂(acac)₂", "eV": {"r²SCAN+rVV10": 3.72, "HSE06-D3(BJ)": 3.6, "rev-vdW-DF2": 2.98, "RPBE": 0.69, "ωB97M-V": 3.72}, "agreement": "The 4 methods with dispersion agree on the sign, and span 0.74 eV, or 20% of r²SCAN+rVV10's value. RPBE, without dispersion, has the same sign as r²SCAN+rVV10."}, {"quantity": "energy for the atom to leave as its plain halide", "definition": "[the starting surface] → [the surface without its Hf atom and 4 F] + HfF₄", "eV": {"r²SCAN+rVV10": 2.96, "HSE06-D3(BJ)": 2.79, "rev-vdW-DF2": 2.35, "RPBE": 1.16, "ωB97M-V": 2.95}, "agreement": "The 4 methods with dispersion agree on the sign, and span 0.61 eV, or 21% of r²SCAN+rVV10's value. RPBE, without dispersion, has the same sign as r²SCAN+rVV10."}, {"quantity": "energy of the whole removal from this site", "definition": "[the starting surface] + 2 Hacac → [the surface without its Hf atom and 4 F] + HfF₂(acac)₂ + 2 HF", "eV": {"r²SCAN+rVV10": 2.38, "HSE06-D3(BJ)": 2.24, "rev-vdW-DF2": 2.0, "RPBE": 1.34, "ωB97M-V": 2.19}, "agreement": "The 4 methods with dispersion agree on the sign, and span 0.38 eV, or 16% of r²SCAN+rVV10's value. RPBE, without dispersion, has the same sign as r²SCAN+rVV10."}, {"quantity": "energy of the whole removal from the bulk crystal", "definition": "[one Hf atom's share of the bulk crystal] + 2 Hacac → HfF₂(acac)₂ + 2 HF", "eV": {"r²SCAN+rVV10": 2.15, "HSE06-D3(BJ)": 1.83, "rev-vdW-DF2": 1.63, "RPBE": 0.67, "ωB97M-V": 2.01}, "agreement": "The 4 methods with dispersion agree on the sign, and span 0.52 eV, or 24% of r²SCAN+rVV10's value. RPBE, without dispersion, has the same sign as r²SCAN+rVV10."}, {"quantity": "energy to take up the last ligand from another reagent", "definition": "[the surface with 1 acac on its Hf atom and 1 F fewer] + Sn(acac)₂ → [the surface with 2 acac on its Hf atom and 2 F fewer] + SnF(acac)", "eV": {"r²SCAN+rVV10": -0.69, "HSE06-D3(BJ)": -0.73, "rev-vdW-DF2": -0.57, "RPBE": -0.05, "ωB97M-V": -0.72}, "agreement": "The 4 methods with dispersion agree on the sign, and span 0.16 eV, or 23% of r²SCAN+rVV10's value. RPBE, without dispersion, has the same sign as r²SCAN+rVV10."}, {"quantity": "energy of the whole removal from this site by that reagent", "definition": "[the starting surface] + 2 Sn(acac)₂ → [the surface without its Hf atom and 4 F] + HfF₂(acac)₂ + 2 SnF(acac)", "eV": {"r²SCAN+rVV10": 1.93, "HSE06-D3(BJ)": 1.78, "rev-vdW-DF2": 1.47, "RPBE": 0.21, "ωB97M-V": 1.9}, "agreement": "The 4 methods with dispersion agree on the sign, and span 0.46 eV, or 24% of r²SCAN+rVV10's value. RPBE, without dispersion, has the same sign as r²SCAN+rVV10."}], "states": {"about": "All of these are r²SCAN+rVV10's, unless a key names another method. An atom's number is its place in the cell, and a bonded neighbour is any atom within about 1.3 times the sum of the covalent radii. A slab's gap and edges are those of the whole thin slab at its k-points, surface states and underside included, so they aren't the material's own. Where a molecule has no bound empty level, its LUMO is a state of its box. The dipole is the whole cell's, and is positive where its positive end is on top. Numbers differ from state to state. Positions are those of the reacting atom, its ligands and their bonded neighbours, or of the atoms around a vacancy, with the vacuum along +z.", "each": [{"state": "the starting surface", "formula": "Hf₃₉F₁₅₆", "bonded_neighbours_Å": {"Hf13": "F174 1.88, F175 1.88, F153 2.07, F76 2.08, F77 2.09, F82 2.13"}, "bonds_that_tie_it_to_the_surface_Å": {"Hf13": [2.07, 2.08, 2.09, 2.13]}, "bader_charges_e": {"Hf13": 2.89}, "gap_eV": {"r²SCAN+rVV10": 6.02, "HSE06-D3(BJ)": 7.61}, "band_edges_from_the_vacuum_eV": {"r²SCAN+rVV10": {"highest_filled": -10.51, "lowest_empty": -4.49}, "HSE06-D3(BJ)": {"highest_filled": -11.7, "lowest_empty": -4.09}}, "dipole_e_Å": -0.11, "positions_Å": "Hf13 6.33 10.29 19.48; F76 5.63 12.05 18.63; F77 7.32 10.35 17.64; F82 4.81 9.64 18.13; F153 6.89 8.31 19.21; F174 7.81 11.00 20.38; F175 5.08 10.06 20.86"}, {"state": "the surface with 1 acac on its Hf atom and 1 F fewer", "formula": "Hf₃₉C₅H₇O₂F₁₅₅", "other_starts_relaxed_by_dft_lie_higher_by_eV": [0.04, 0.08], "bonded_neighbours_Å": {"Hf13": "F174 1.88, F82 2.12, F77 2.13, F153 2.18, F76 2.18, O201 2.05, O195 2.06"}, "bonds_that_tie_it_to_the_surface_Å": {"Hf13": [2.12, 2.13, 2.18, 2.18]}, "ligands'_bonds_to_metal_atoms_Å": ["acac: O195–Hf13 2.06, O201–Hf13 2.05"], "rise_from_its_starting_place_Å": 0.05, "bader_charges_e": {"Hf13": 2.87, "O195": -1.24, "O201": -1.24, "sum over the ligands": -0.55}, "gap_eV": {"r²SCAN+rVV10": 3.41, "HSE06-D3(BJ)": 4.32}, "dipole_e_Å": 0.7}, {"state": "the surface with 2 acac on its Hf atom and 2 F fewer", "formula": "Hf₃₉C₁₀H₁₄O₄F₁₅₄", "other_starts_relaxed_by_dft_lie_higher_by_eV": [0.04, 0.09, 0.22], "bonded_neighbours_Å": {"Hf13": "O214 2.07, O200 2.07, O208 2.08, O194 2.09, F153 2.19, F173 2.20, F77 2.20, F76 2.21"}, "bonds_that_tie_it_to_the_surface_Å": {"Hf13": [2.19, 2.2, 2.2, 2.21]}, "ligands'_bonds_to_metal_atoms_Å": ["acac: O194–Hf13 2.09, O200–Hf13 2.07", "acac: O208–Hf13 2.08, O214–Hf13 2.07"], "rise_from_its_starting_place_Å": 0.14, "bader_charges_e": {"Hf13": 2.86, "O194": -1.24, "O200": -1.24, "O208": -1.24, "O214": -1.23, "sum over the ligands": -1.16}, "gap_eV": {"r²SCAN+rVV10": 3.13, "HSE06-D3(BJ)": 4.04}, "band_edges_from_the_vacuum_eV": {"r²SCAN+rVV10": {"highest_filled": -6.26, "lowest_empty": -3.13}, "HSE06-D3(BJ)": {"highest_filled": -6.74, "lowest_empty": -2.71}}, "dipole_e_Å": 1.23, "positions_Å": "Hf13 6.30 10.29 19.61; F76 5.57 11.99 18.40; F77 7.23 10.30 17.62; F153 6.86 8.25 19.04; F173 4.88 9.63 18.07; O194 4.62 9.45 20.53; C195 3.72 9.85 21.35; C196 2.73 8.82 21.78; C197 3.66 11.17 21.82; C198 4.65 12.10 21.54; C199 4.52 13.53 21.96; O200 5.72 11.81 20.89; H201 3.26 8.04 22.33; H202 2.29 8.35 20.91; H203 1.95 9.24 22.41; H204 2.81 11.46 22.42; H205 3.69 13.69 22.64; H206 4.37 14.13 21.06; H207 5.46 13.86 22.41; O208 7.14 9.38 21.29; C209 8.15 9.60 22.05; C210 8.32 8.65 23.18; C211 9.05 10.63 21.82; C212 8.99 11.43 20.68; C213 10.03 12.46 20.42; O214 8.09 11.31 19.78; H215 9.17 8.90 23.81; H216 8.44 7.64 22.78; H217 7.41 8.64 23.79; H218 9.87 10.77 22.50; H219 9.55 13.40 20.12; H220 10.64 12.10 19.58; H221 10.68 12.63 21.27"}, {"state": "Hacac", "formula": "C₅H₈O₂", "bonded_neighbours_Å": {"H1": "O8 1.03"}, "bader_charges_e": {"H1": 0.65, "O8": -1.2}}, {"state": "HF", "formula": "HF", "bonded_neighbours_Å": {"H1": "F2 0.92"}, "bader_charges_e": {"H1": 0.72, "F2": -0.72}}, {"state": "the surface without its Hf atom and 4 F", "formula": "Hf₃₈F₁₅₂", "other_starts_relaxed_by_dft_lie_higher_by_eV": [0.0, 0.03, 0.03, 0.12], "bonded_neighbours_Å": {"F170": "Hf32 2.03, Hf9 2.42", "F75": "Hf35 2.17, Hf11 2.18", "Hf9": "8 F at 1.87 to 2.57", "Hf35": "F174 1.87, F149 2.04, F161 2.04, F155 2.13, F139 2.15, F75 2.17, F152 2.21", "Hf32": "F170 2.03, F152 2.04, F79 2.04, F80 2.07, F73 2.10, F154 2.11, F142 2.14", "F149": "Hf35 2.04, Hf20 2.21", "Hf20": "8 F at 1.90 to 2.27"}, "gap_eV": {"r²SCAN+rVV10": 6.05, "HSE06-D3(BJ)": 7.62}, "dipole_e_Å": 0.03, "positions_Å": "Hf9 4.80 12.93 17.19; Hf20 10.87 8.55 17.15; Hf32 4.08 8.89 16.50; Hf35 7.25 6.85 17.81; F75 7.18 8.93 17.17; F149 9.14 7.55 18.10; F170 4.79 10.53 17.47"}, {"state": "HfF₂(acac)₂", "formula": "HfC₁₀H₁₄O₄F₂", "bonded_neighbours_Å": {"Hf1": "F2 1.92, F3 1.92, O4 2.08, O24 2.08, O10 2.16, O18 2.16"}, "bader_charges_e": {"Hf1": 2.81, "F2": -0.72, "F3": -0.72, "O4": -1.26, "O10": -1.26, "O18": -1.26, "O24": -1.26}, "homo_lumo_gap_eV": {"r²SCAN+rVV10": 3.67, "HSE06-D3(BJ)": 4.49}, "positions_Å": "Hf1 9.68 7.57 11.35; F2 10.94 6.13 11.23; F3 8.15 6.63 12.02; O4 10.15 8.31 13.24; C5 10.85 9.28 13.69; C6 10.76 9.50 15.17; C7 11.67 10.09 12.90; C8 11.84 9.88 11.52; C9 12.80 10.74 10.75; O10 11.24 8.98 10.86; H11 11.38 10.32 15.51; H12 11.04 8.58 15.68; H13 9.72 9.70 15.43; H14 12.23 10.87 13.38; H15 13.56 10.11 10.31; H16 13.27 11.50 11.37; H17 12.26 11.22 9.93; O18 8.48 9.35 11.08; C19 8.05 9.97 10.06; C20 7.34 11.26 10.33; C21 8.20 9.51 8.75; C22 8.78 8.28 8.43; C23 8.85 7.81 7.02; O24 9.29 7.49 9.30; H25 7.02 11.76 9.42; H26 8.00 11.92 10.89; H27 6.48 11.06 10.96; H28 7.80 10.10 7.94; H29 8.40 8.51 6.32; H30 8.34 6.84 6.94; H31 9.89 7.64 6.75"}, {"state": "HfF₄", "formula": "HfF₄", "bonded_neighbours_Å": {"Hf1": "F5 1.89, F2 1.89, F4 1.89, F3 1.89"}, "bader_charges_e": {"Hf1": 2.78, "F5": -0.69}}, {"state": "Sn(acac)₂", "formula": "SnC₁₀H₁₄O₄", "bonded_neighbours_Å": {"Sn1": "O8 2.15, O22 2.15, O2 2.26, O16 2.26"}, "bader_charges_e": {"Sn1": 1.45, "O22": -1.25}}, {"state": "SnF(acac)", "formula": "SnC₅H₇O₂F", "bonded_neighbours_Å": {"Sn1": "F2 1.96, O9 2.13, O3 2.13"}, "bader_charges_e": {"Sn1": 1.44, "F2": -0.76, "O9": -1.25}}]}, "run_times": ["r²SCAN+rVV10 relaxation in our DFT code, with the learned potential PET-MAD choosing the steps, 18 runs (190 to 221 atoms): 114 to 1,067 s each on 16 vCPUs (AMD EPYC, Intel Xeon).", "r²SCAN+rVV10 single point in our DFT code, with a search for lower electronic states, 18 runs (190 to 221 atoms): 252 to 646 s each on 16 vCPUs (AMD EPYC, Intel Xeon, Intel Xeon 6975P-C).", "search for low forms with the learned potential PET-MAD and D3(BJ), 8 runs (190 to 221 atoms): 4,621 to 8,924 s each on 16 vCPUs (AMD EPYC).", "rev-vdW-DF2 single point in our DFT code, with a search for lower electronic states, 5 runs (190 to 221 atoms): 109 to 341 s each on 16 vCPUs (AMD EPYC, Intel Xeon).", "RPBE single point in our DFT code, with a search for lower electronic states, 5 runs (190 to 221 atoms): 140 to 342 s each on 16 vCPUs (Intel Xeon).", "HSE06-D3(BJ) single point in our DFT code, with a search for lower electronic states (195 atoms): 31 s on one H200.", "ωB97M-V single point in our DFT code, with a search for lower electronic states (195 atoms): 111 s on one H200.", "HSE06-D3(BJ) single point in our DFT code, with a search for lower electronic states, 4 runs (190 to 221 atoms): 33 to 44 s each on one H100.", "ωB97M-V single point in our DFT code, with a search for lower electronic states, 4 runs (190 to 221 atoms): 108 to 140 s each on one H100.", "search for a molecule's low forms with the learned potential OrbMol-v2, 6 runs (2 to 31 atoms): 16 to 932 s each on 8 vCPUs (AMD EPYC, Intel Xeon).", "r²SCAN+rVV10 relaxation of a molecule in our DFT code, with the learned potential OrbMol-v2 choosing the steps, 6 runs (2 to 31 atoms): 12 to 823 s each on 16 vCPUs (AMD EPYC).", "r²SCAN+rVV10 single point of a molecule in our DFT code, with a search for lower electronic states, 4 runs (2 to 16 atoms): 32 to 57 s each on 8 vCPUs (AMD EPYC).", "rev-vdW-DF2 single point of a molecule in our DFT code, with a search for lower electronic states, 4 runs (2 to 16 atoms): 18 to 34 s each on 8 vCPUs (AMD EPYC).", "RPBE single point of a molecule in our DFT code, with a search for lower electronic states, 4 runs (2 to 16 atoms): 9 to 20 s each on 8 vCPUs (AMD EPYC).", "HSE06-D3(BJ) single point of a molecule in our DFT code, with a search for lower electronic states, 5 runs (5 to 31 atoms): 11 to 19 s each on one H200.", "ωB97M-V single point of a molecule in our DFT code, with a search for lower electronic states, 4 runs (15 to 31 atoms): 21 to 32 s each on one H200.", "HSE06-D3(BJ) single point of a molecule in our DFT code, with a search for lower electronic states (2 atoms): 19 s on 8 vCPUs (AMD EPYC).", "ωB97M-V single point of a molecule in our DFT code, with a search for lower electronic states (2 atoms): 66 s on 8 vCPUs (AMD EPYC).", "r²SCAN+rVV10 single point of a molecule in our DFT code, with a search for lower electronic states, 2 runs (29 to 31 atoms): 47 to 74 s each on 16 vCPUs (AMD EPYC).", "rev-vdW-DF2 single point of a molecule in our DFT code, with a search for lower electronic states, 2 runs (29 to 31 atoms): 32 to 45 s each on 16 vCPUs (AMD EPYC).", "RPBE single point of a molecule in our DFT code, with a search for lower electronic states, 2 runs (29 to 31 atoms): 17 to 28 s each on 16 vCPUs (AMD EPYC).", "ωB97M-V single point of a molecule in our DFT code, with a search for lower electronic states (5 atoms): 17 s on one H100.", "r²SCAN+rVV10 single point of the bulk crystal in our DFT code, with a search for lower electronic states (30 atoms): 32 s on 16 vCPUs (AMD EPYC).", "rev-vdW-DF2 single point of the bulk crystal in our DFT code, with a search for lower electronic states (30 atoms): 13 s on 16 vCPUs (AMD EPYC).", "RPBE single point of the bulk crystal in our DFT code, with a search for lower electronic states (30 atoms): 12 s on 16 vCPUs (AMD EPYC).", "HSE06-D3(BJ) single point of the bulk crystal in our DFT code, with a search for lower electronic states (30 atoms): 26 s on one H200.", "ωB97M-V single point of the bulk crystal in our DFT code, with a search for lower electronic states (30 atoms): 43 s on one H200."]}